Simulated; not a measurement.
{"subject": "Diffusion of Sb in place of Si, with one Si vacancy, along the Σ3 (112)[1-10] symmetric tilt boundary of CoSi2 (fluorite)", "series": ["Vacancies, alone or with a guest, diffusing along the Σ3 (112)[1-10] symmetric tilt boundary of CoSi2 (fluorite), in which the moving element changes", "Diffusion of Sb in place of Si, with one Si vacancy, along grain boundaries of CoSi2 (fluorite), in which the boundary changes"], "method": "Plane-wave PAW r²SCAN, at a cutoff of 510 eV, with no spin–orbit coupling, zero-point energy, tunnelling or entropy. The periodic cell has 198 sites and one defect, 9.2 Å from its images. Its size is fixed, as are the atoms at its second boundary, 12.1 Å away. The perfect crystal's cell has 96 sites, and meshes that are about as dense. A learned potential proposed the defect's forms and the hops between them, some of several atoms at once, within about 4.5 Å of the boundary. An optimiser of ours then relaxed on r²SCAN's forces the forms that might be lowest, and the forms and saddles of the lowest routes, aiming at 0.03 eV/Å, on 4 k-points and with a Gaussian smearing of 0.25 eV. Those runs had no spin. It passed by those of the host's hops that the potential, corrected by the case's DFT results, put about 0.3 eV or more under their route's top. Hops in which atoms pass from site to site in a ring round the cell, or that take an antisite about half its width from the rest of the defect, were left out. Each relaxed hop was traced from end to end, in steps that move no atom by more than about 1 Å, so a short one may have no points but its ends and its top. No frequencies were calculated. Each energy is a single point on 24 k-points, with a search for lower electronic states, extrapolated from a smearing of 0.15 eV. There the program solves a few k-points and interpolates to the rest, and the search's trials take a coarser mesh. The other methods are such single points on r²SCAN's deciding structures, on 24 k-points, scaled to their own volume of CoSi2: PBEsol (390 eV, lengths × 0.9993) and RPBE (390 eV, lengths × 1.0144). Lengths, charges and moments are r²SCAN's. A route is a chain of hops that carries Sb on without end, at least partly along the named direction, and its migration barrier is its highest point over that defect's lowest form. A guest and its vacancy or extra atom travel together, within about half the cell's width, so routes on which they part are left out. Of the host's atoms only Si was sent from site to site, so forms and routes with antisites weren't sought, though any that turned up count. They could raise or lower the barrier. Each migration barrier counts from the lowest state in its own cell, so where the boundary binds the mover it can have a higher one than the crystal and still carry more.", "known_errors": "In random cases without a gap, a second search, twice as hard and on another potential, changed the easiest direction's value by 0.03 eV on average (2% of the mean value), and by over 0.1 eV in 4 of 32, and the other direction's by 0.02 eV on average (1% of the mean value), and by over 0.1 eV in 3 of 32. In tests, mostly of metals' grain boundaries, a new search in a cell of about twice the area changed the easiest direction's value by 0.15 eV on average (8% of the mean value), and by over 0.1 eV in 7 of 12, and the other direction's by 0.13 eV on average (6% of the mean value), and by over 0.1 eV in 3 of 11. One ordered boundary or interface at 0 K isn't a real one, which is more disordered and has many routes. ", "lab_check": "Too few measurements could be compared to pass or fail our migration barriers in conducting compounds. The mean error of r²SCAN was 1.56 eV for 3 loosely measured activation energies of guests in films of TiN (205% of their size, with all of ours too high). Such measurements disagree widely, and a film may have open gaps between its grains.", "clean_boundary": {"method": "r²SCAN", "crystal": "fluorite", "sigma": 3, "disorientation_deg": 60.0, "energy_J_m2": 0.712, "excess_volume_A": 0.14, "roomiest_hole_radius_A": 2.33, "roomiest_hole_radius_in_the_bulk_A": 2.3, "repeat_in_coincidence_cells": 1, "found_by": "A search of 869 trials on interatomic potentials, ranked by the learned PET-MAD, varied the grains' slide, the boundary's number of atoms and its repeat, at the crystal's composition. r²SCAN relaxed the lowest candidates, and this is the lowest of those that ended soundly, or the simplest that ties with it."}, "in_the_perfect_crystal": [{"defect": "Sb in place of Si, with one Si vacancy", "searched": {"PET-MAD": {"starts": 105, "forms": 17, "paths": 30}, "r²SCAN": {"forms": 7, "paths": 5}}, "forms": [{"form": "A", "Sb": {"neighbours_A": {"Co": [2.38, 2.39, 2.44, 2.44], "Si": [2.75, 2.75, 2.75, 2.75, 2.83]}, "next_atom_beyond_those_A": 3.71, "Voronoi_volume_A3": 16.2, "from_the_nearest_Si_site_A": 0.13, "Bader_charge_e": 0.3}, "emptiest_Si_site_before_it_was_emptied": {"neighbours_A": {"Co": [2.3, 2.3, 2.3, 2.3], "Si": [2.66, 2.66, 2.66, 2.66, 2.66, 2.66]}, "next_atom_beyond_those_A": 3.76, "Voronoi_volume_A3": 13.5}, "nearest_atom_to_that_site_now_A": 2.14, "Sb_to_that_A": 2.53, "over_the_lowest_form_eV": {"r²SCAN": 0.0}}, {"form": "B", "Sb": {"neighbours_A": {"Co": [2.42, 2.53, 2.54], "Si": [2.65, 2.65, 2.89, 2.89, 3.05]}, "next_atom_beyond_those_A": 3.39, "Voronoi_volume_A3": 18.7, "from_the_nearest_Si_site_A": 0.43, "Bader_charge_e": 0.18}, "emptiest_Si_site_before_it_was_emptied": {"neighbours_A": {"Co": [2.3, 2.3, 2.3, 2.3], "Si": [2.66, 2.66, 2.66, 2.66, 2.66, 2.66]}, "next_atom_beyond_those_A": 3.76, "Voronoi_volume_A3": 13.5}, "nearest_atom_to_that_site_now_A": 2.18, "Sb_to_that_A": 2.32, "host_atoms_well_off_their_sites": 1, "over_the_lowest_form_eV": {"r²SCAN": 0.03}}, {"form": "C", "Sb": {"neighbours_A": {"Co": [2.42, 2.55, 2.57], "Si": [2.64, 2.67, 2.91, 2.91, 3.05]}, "next_atom_beyond_those_A": 3.39, "Voronoi_volume_A3": 19.1, "from_the_nearest_Si_site_A": 0.47, "Bader_charge_e": 0.16}, "emptiest_Si_site_before_it_was_emptied": {"neighbours_A": {"Co": [2.3, 2.3, 2.3, 2.3], "Si": [2.66, 2.66, 2.66, 2.66, 2.66, 2.66]}, "next_atom_beyond_those_A": 3.76, "Voronoi_volume_A3": 13.5}, "nearest_atom_to_that_site_now_A": 2.15, "Sb_to_that_A": 2.28, "host_atoms_well_off_their_sites": 1, "over_the_lowest_form_eV": {"r²SCAN": 0.4}}, {"form": "D", "Sb": {"neighbours_A": {"Co": [2.47, 2.47, 2.48], "Si": [2.64, 2.65, 2.65, 2.91, 2.91, 2.92]}, "next_atom_beyond_those_A": 3.48, "Voronoi_volume_A3": 17.4, "from_the_nearest_Si_site_A": 0.34, "Bader_charge_e": 0.1}, "emptiest_Si_site_before_it_was_emptied": {"neighbours_A": {"Co": [2.3, 2.3, 2.3, 2.3], "Si": [2.66, 2.66, 2.66, 2.66, 2.66, 2.66]}, "next_atom_beyond_those_A": 3.76, "Voronoi_volume_A3": 13.5}, "nearest_atom_to_that_site_now_A": 2.15, "Sb_to_that_A": 3.48, "host_atoms_well_off_their_sites": 1, "over_the_lowest_form_eV": {"r²SCAN": 0.51}}], "main_hops": [{"hop": 1, "between_forms": ["A", "A"], "atoms_that_move_A": [["Sb", 2.4]], "Sb_at_the_top": {"neighbours_A": {"Co": [2.3, 2.31]}, "next_atom_beyond_those_A": 2.96, "Voronoi_volume_A3": 17.6, "Bader_charge_e": 0.41}, "top_over_its_two_ends_eV": {"r²SCAN": [1.47, 1.47]}, "top_over_the_lowest_form_eV": {"r²SCAN": 1.47}}, {"hop": 2, "between_forms": ["D", "C"], "atoms_that_move_A": [["Si", 2.77]], "Si_at_the_top": {"neighbours_A": {"Co": [2.21, 2.8, 2.84], "Si": [2.47, 2.5], "Sb": [2.67]}, "next_atom_beyond_those_A": 3.01, "Voronoi_volume_A3": 16.9, "Bader_charge_e": 0.27}, "top_over_its_two_ends_eV": {"r²SCAN": [1.11, 1.22]}, "top_over_the_lowest_form_eV": {"r²SCAN": 1.62}}], "lowest_route_in_any_direction": {"hops_in_a_repeat": 20, "repeat_A": 3.76, "highest_hop": 2, "migration_barrier_eV": {"r²SCAN": 1.62, "PBEsol": 1.43, "RPBE": 1.36}}}], "at_the_boundary": [{"defect": "Sb in place of Si, with one Si vacancy", "searched": {"PET-MAD": {"starts": 679, "forms": 304, "paths": 610}, "r²SCAN": {"forms": 34, "paths": 20, "further_tops_looked_at": 18}}, "forms": [{"form": "A", "Sb": {"height_A": 0.69, "neighbours_A": {"Co": [2.46, 2.46, 2.48, 2.55], "Si": [2.8, 2.8, 2.9, 2.9, 3.06]}, "next_atom_beyond_those_A": 3.46, "Voronoi_volume_A3": 18.2, "from_the_nearest_Si_site_A": 0.53, "Bader_charge_e": 0.37}, "emptiest_Si_site_before_it_was_emptied": {"height_A": 1.28, "neighbours_A": {"Co": [2.26, 2.37, 2.41, 2.41, 3.0], "Si": [2.52, 2.6, 2.6, 2.6, 2.6, 2.71]}, "next_atom_beyond_those_A": 3.62, "Voronoi_volume_A3": 13.2}, "nearest_atom_to_that_site_now_A": 2.1, "Sb_to_that_A": 2.1, "over_the_lowest_form_eV": {"r²SCAN": 0.0}}, {"form": "B", "Sb": {"height_A": 0.13, "neighbours_A": {"Co": [2.5, 2.65, 2.8, 2.8, 2.87, 2.87], "Si": [2.65, 2.65]}, "next_atom_beyond_those_A": 3.26, "Voronoi_volume_A3": 18.3, "from_the_nearest_Si_site_A": 1.19, "Bader_charge_e": 0.1}, "emptiest_Si_site_before_it_was_emptied": {"height_A": 1.38, "neighbours_A": {"Co": [2.24, 2.24, 2.29], "Si": [2.42, 2.59, 2.59, 2.6, 2.6, 2.61]}, "next_atom_beyond_those_A": 3.61, "Voronoi_volume_A3": 13.3}, "nearest_atom_to_that_site_now_A": 1.25, "Sb_to_that_A": 1.25, "over_the_lowest_form_eV": {"r²SCAN": 0.04}}, {"form": "C", "Sb": {"height_A": 0.3, "neighbours_A": {"Co": [2.41, 2.48, 2.49, 2.52, 2.54], "Si": [2.7, 2.86, 2.88, 2.9, 3.04]}, "next_atom_beyond_those_A": 3.33, "Voronoi_volume_A3": 16.2, "from_the_nearest_Si_site_A": 0.3, "Bader_charge_e": 0.29}, "emptiest_Si_site_before_it_was_emptied": {"height_A": 1.28, "neighbours_A": {"Co": [2.26, 2.37, 2.41, 2.41, 3.0], "Si": [2.52, 2.6, 2.6, 2.6, 2.6, 2.71]}, "next_atom_beyond_those_A": 3.62, "Voronoi_volume_A3": 13.2}, "nearest_atom_to_that_site_now_A": 2.25, "Sb_to_that_A": 2.34, "over_the_lowest_form_eV": {"r²SCAN": 0.41}}, {"form": "D", "Sb": {"height_A": 0.29, "neighbours_A": {"Co": [2.44, 2.47, 2.51, 2.55, 2.55], "Si": [2.69, 2.82, 2.84, 2.95]}, "next_atom_beyond_those_A": 3.07, "Voronoi_volume_A3": 16.3, "from_the_nearest_Si_site_A": 0.31, "Bader_charge_e": 0.29}, "emptiest_Si_site_before_it_was_emptied": {"height_A": 1.28, "neighbours_A": {"Co": [2.26, 2.37, 2.41, 2.41, 3.0], "Si": [2.52, 2.6, 2.6, 2.6, 2.6, 2.71]}, "next_atom_beyond_those_A": 3.62, "Voronoi_volume_A3": 13.2}, "nearest_atom_to_that_site_now_A": 2.21, "Sb_to_that_A": 2.32, "over_the_lowest_form_eV": {"r²SCAN": 0.48}}, {"form": "E", "Sb": {"height_A": 0.84, "neighbours_A": {"Co": [2.42, 2.44, 2.46, 2.61], "Si": [2.54, 2.77, 2.8, 2.88, 2.96, 3.0]}, "next_atom_beyond_those_A": 3.38, "Voronoi_volume_A3": 16.1, "from_the_nearest_Si_site_A": 0.16, "Bader_charge_e": 0.19}, "emptiest_Si_site_before_it_was_emptied": {"height_A": 0.15, "neighbours_A": {"Co": [2.31, 2.31, 2.36, 2.36, 2.39], "Si": [2.6, 2.6, 2.62, 2.77]}, "next_atom_beyond_those_A": 3.01, "Voronoi_volume_A3": 13.2}, "nearest_atom_to_that_site_now_A": 2.11, "Sb_to_that_A": 3.3, "over_the_lowest_form_eV": {"r²SCAN": 0.82}}, {"form": "F", "Sb": {"height_A": 1.17, "neighbours_A": {"Co": [2.44, 2.44, 2.49, 2.61, 2.69], "Si": [2.59, 2.68, 2.77, 2.82, 2.85]}, "next_atom_beyond_those_A": 3.56, "Voronoi_volume_A3": 16.0, "from_the_nearest_Si_site_A": 0.25, "Bader_charge_e": 0.25}, "emptiest_Si_site_before_it_was_emptied": {"height_A": 0.15, "neighbours_A": {"Co": [2.31, 2.31, 2.36, 2.36, 2.39], "Si": [2.6, 2.6, 2.62, 2.77]}, "next_atom_beyond_those_A": 3.01, "Voronoi_volume_A3": 13.2}, "nearest_atom_to_that_site_now_A": 2.12, "Sb_to_that_A": 2.35, "over_the_lowest_form_eV": {"r²SCAN": 0.96}}, {"form": "G", "Sb": {"height_A": 0.16, "neighbours_A": {"Co": [2.43, 2.46, 2.47, 2.5, 2.51], "Si": [2.69, 2.7, 2.71, 2.9, 2.98, 3.03]}, "next_atom_beyond_those_A": 3.46, "Voronoi_volume_A3": 14.9, "from_the_nearest_Si_site_A": 0.07, "Bader_charge_e": 0.25}, "emptiest_Si_site_before_it_was_emptied": {"height_A": 0.15, "neighbours_A": {"Co": [2.31, 2.31, 2.36, 2.36, 2.39], "Si": [2.6, 2.6, 2.62, 2.77]}, "next_atom_beyond_those_A": 3.01, "Voronoi_volume_A3": 13.2}, "nearest_atom_to_that_site_now_A": 2.07, "Sb_to_that_A": 3.79, "over_the_lowest_form_eV": {"r²SCAN": 1.23}}, {"form": "H", "Sb": {"height_A": 0.11, "neighbours_A": {"Co": [2.43, 2.43, 2.45, 2.45, 2.49], "Si": [2.72, 2.78, 2.8, 2.83, 2.91, 3.05]}, "next_atom_beyond_those_A": 3.45, "Voronoi_volume_A3": 14.9, "from_the_nearest_Si_site_A": 0.11, "Bader_charge_e": 0.33}, "emptiest_Si_site_before_it_was_emptied": {"height_A": 0.97, "neighbours_A": {"Co": [2.28, 2.29, 2.29, 2.73], "Si": [2.42, 2.7, 2.72, 2.72, 2.76, 2.76]}, "next_atom_beyond_those_A": 3.43, "Voronoi_volume_A3": 14.1}, "nearest_atom_to_that_site_now_A": 1.91, "Sb_to_that_A": 3.33, "over_the_lowest_form_eV": {"r²SCAN": 1.36}}, {"form": "I", "Sb": {"height_A": 0.27, "neighbours_A": {"Co": [2.42, 2.47, 2.47, 2.5, 2.52], "Si": [2.68, 2.83, 2.89, 2.93]}, "next_atom_beyond_those_A": 3.08, "Voronoi_volume_A3": 15.9, "from_the_nearest_Si_site_A": 0.2, "Bader_charge_e": 0.29}, "emptiest_Si_site_before_it_was_emptied": {"height_A": 2.43, "neighbours_A": {"Co": [2.28, 2.28, 2.29, 2.32], "Si": [2.6, 2.6, 2.62, 2.62, 2.62]}, "next_atom_beyond_those_A": 3.14, "Voronoi_volume_A3": 13.5}, "nearest_atom_to_that_site_now_A": 1.95, "Sb_to_that_A": 3.41, "host_atoms_well_off_their_sites": 1, "over_the_lowest_form_eV": {"r²SCAN": 1.52}}, {"form": "J", "Sb": {"height_A": 0.12, "neighbours_A": {"Co": [2.36, 2.45, 2.53, 2.56, 2.7], "Si": [2.42, 2.68, 2.74, 2.92]}, "next_atom_beyond_those_A": 3.09, "Voronoi_volume_A3": 15.3, "from_the_nearest_Si_site_A": 1.59, "Bader_charge_e": 0.23}, "emptiest_Si_site_before_it_was_emptied": {"height_A": 0.97, "neighbours_A": {"Co": [2.28, 2.29, 2.29, 2.73], "Si": [2.42, 2.7, 2.72, 2.72, 2.76, 2.76]}, "next_atom_beyond_those_A": 3.43, "Voronoi_volume_A3": 14.1}, "nearest_atom_to_that_site_now_A": 2.1, "Sb_to_that_A": 2.1, "over_the_lowest_form_eV": {"r²SCAN": 2.67}}], "main_hops": [{"hop": 1, "between_forms": ["C", "F"], "atoms_that_move_A": [["Sb", 2.09]], "Sb_at_the_top": {"height_A": 1.05, "neighbours_A": {"Co": [2.36, 2.42, 2.54, 2.62], "Si": [2.65, 2.67, 2.9, 2.97]}, "next_atom_beyond_those_A": 3.1, "Voronoi_volume_A3": 16.8, "Bader_charge_e": 0.32}, "top_over_its_two_ends_eV": {"r²SCAN": [0.99, 0.44]}, "top_over_the_lowest_form_eV": {"r²SCAN": 1.4}}, {"hop": 2, "between_forms": ["one that isn't listed", "F"], "atoms_that_move_A": [["Si", 3.1]], "Si_at_the_top": {"height_A": 1.39, "neighbours_A": {"Co": [2.2, 2.22, 2.26], "Si": [2.41, 2.51], "Sb": [2.59]}, "next_atom_beyond_those_A": 2.82, "Voronoi_volume_A3": 14.1, "Bader_charge_e": 0.53}, "top_over_the_lowest_form_eV": {"r²SCAN": 1.7}}, {"hop": 3, "between_forms": ["D", "I"], "atoms_that_move_A": [["Si", 2.0]], "Si_at_the_top": {"height_A": 1.68, "neighbours_A": {"Co": [2.14, 2.14]}, "next_atom_beyond_those_A": 2.49, "Voronoi_volume_A3": 16.1, "Bader_charge_e": 0.64}, "top_over_its_two_ends_eV": {"r²SCAN": [1.25, 0.2]}, "top_over_the_lowest_form_eV": {"r²SCAN": 1.72}}, {"hop": 4, "between_forms": ["J", "one that isn't listed"], "atoms_that_move_A": [["Co", 1.7], ["Sb", 1.43]], "Sb_at_the_top": {"height_A": 0.02, "neighbours_A": {"Co": [2.35, 2.39, 2.41, 2.53], "Si": [2.45, 2.7, 2.9]}, "next_atom_beyond_those_A": 3.06, "Voronoi_volume_A3": 15.6, "Bader_charge_e": 0.23}, "top_over_the_lowest_form_eV": {"r²SCAN": 2.75}}, {"hop": 5, "between_forms": ["H", "G"], "atoms_that_move_A": [["Si", 3.21]], "Si_at_the_top": {"height_A": 0.33, "neighbours_A": {"Co": [2.22, 2.22, 2.25], "Si": [2.35, 2.49, 2.71, 2.75]}, "next_atom_beyond_those_A": 2.82, "Voronoi_volume_A3": 14.2, "Bader_charge_e": 0.42}, "top_over_its_two_ends_eV": {"r²SCAN": [1.43, 1.56]}, "top_over_the_lowest_form_eV": {"r²SCAN": 2.79}}, {"hop": 6, "between_forms": ["J", "E"], "atoms_that_move_A": [["Sb", 1.97]], "Sb_at_the_top": {"height_A": 0.27, "neighbours_A": {"Co": [2.33, 2.39, 2.44, 2.94], "Si": [2.49, 2.64, 2.82, 2.87, 2.97]}, "next_atom_beyond_those_A": 3.36, "Voronoi_volume_A3": 16.3, "Bader_charge_e": 0.25}, "top_over_its_two_ends_eV": {"r²SCAN": [0.13, 1.98]}, "top_over_the_lowest_form_eV": {"r²SCAN": 2.8}}], "lowest_route_along_[1-10]": {"hops_in_a_repeat": 10, "repeat_A": {"[1-10]": 3.76, "[11-1]": 0.0}, "highest_hop": 3, "migration_barrier_eV": {"r²SCAN": 1.72, "PBEsol": 1.75, "RPBE": 1.53}}, "lowest_route_along_[11-1]": {"hops_in_a_repeat": 22, "repeat_A": {"[1-10]": 0.0, "[11-1]": 9.21}, "highest_hop": 6, "migration_barrier_eV": {"r²SCAN": 2.8, "PBEsol": 2.74, "RPBE": 2.6}}}], "result": {"in the perfect crystal": {"migration_barrier_eV": {"r²SCAN": 1.62, "PBEsol": 1.43, "RPBE": 1.36}}, "along [1-10]": {"migration_barrier_eV": {"r²SCAN": 1.72, "PBEsol": 1.75, "RPBE": 1.53}}, "along [11-1]": {"migration_barrier_eV": {"r²SCAN": 2.8, "PBEsol": 2.74, "RPBE": 2.6}}, "segregation_energy_eV_negative_if_bound": {"r²SCAN": -1.61, "PBEsol": -1.54, "RPBE": -1.46}, "easiest_top_over_the_lowest_state_in_the_perfect_crystal_eV": {"r²SCAN": 0.11, "PBEsol": 0.2, "RPBE": 0.07}, "easiest_direction_less_the_perfect_crystal_eV": {"r²SCAN": 0.11, "PBEsol": 0.31, "RPBE": 0.17}, "agreement": "The methods agree on the sign. In r²SCAN, PBEsol and RPBE the migration barrier is higher along the boundary. They span 0.20 eV, or 65% of the largest.", "with_the_segregation_energy_counted": {"about": "That difference plus the segregation energy is the change in the activation energy of the flux that this defect carries, while it's dilute and in equilibrium with the perfect crystal. A strongly bound one soon fills its sites, and then gains less. Another defect may carry more.", "easiest_direction_less_the_perfect_crystal_eV": {"r²SCAN": -1.5, "PBEsol": -1.23, "RPBE": -1.29}, "agreement": "The methods agree on the sign. In r²SCAN, PBEsol and RPBE that flux has a lower activation energy along the boundary. They span 0.27 eV, or 18% of the largest."}, "log10_rates": {"about": "The common logarithm of (kT/h) exp(−E/kT), per second, with that migration barrier as E. The prefactor is assumed, and entropies and correlation are left out, so it may be off by a few powers of ten. It's for a defect that is already there.", "at_100_C": {"easiest direction": {"r²SCAN": -10.3, "PBEsol": -10.7, "RPBE": -7.8, "spread": 2.9}, "perfect crystal": {"r²SCAN": -9.0, "PBEsol": -6.4, "RPBE": -5.5, "spread": 3.5}}, "at_400_C": {"easiest direction": {"r²SCAN": 0.3, "PBEsol": 0.0, "RPBE": 1.7, "spread": 1.7}, "perfect crystal": {"r²SCAN": 1.0, "PBEsol": 2.4, "RPBE": 3.0, "spread": 2.0}}}}, "structures": {"of": "Sb in place of Si, with one Si vacancy, at the boundary, relaxed in r²SCAN", "cell_A": [[11.276, 0.0, 0.0], [0.0, 9.2068, 0.0], [0.0, 0.0, 24.1439]], "boundary_at_z_A": 12.07, "symbols": "Co Co Co Co Co Co Co Co Co Si Si Si Si Si Si Si Si Si Si Si Si Si Si Si Si Si Si Co Co Co Co Co Co Co Co Co Co Co Co Co Co Co Co Co Co Co Co Co Co Co Co Co Co Co Co Co Co Co Co Co Co Co Co Co Co Co Co Co Co Co Co Co Co Co Co Co Co Co Co Co Co Co Co Co Si Si Si Si Si Si Si Si Si Si Si Si Si Si Si Si Si Si Si Si Si Si Si Si Si Si Si Si Si Si Si Si Si Si Si Si Si Si Si Si Si Si Si Si Si Si Si Si Si Si Si Si Si Si Si Si Si Si Si Si Si Si Si Si Si Si Si Si Si Si Si Si Si Si Si Si Si Si Si Si Si Si Si Si Si Si Si Si Si Si Si Si Si Si Si Si Si Si Si Si Si Si Si Si Si Si Si Si Si Si Si Si Sb", "lowest_form_A": [[0.94, 4.94, 1.14], [0.94, 4.34, 22.95], [2.82, 7.7, 24.0], [4.7, 4.94, 1.14], [4.7, 4.34, 22.95], [6.58, 7.7, 24.0], [8.46, 4.94, 1.14], [8.46, 4.34, 22.95], [10.34, 7.7, 24.0], [0.94, 2.66, 0.97], [0.94, 7.25, 1.17], [0.94, 2.05, 22.77], [0.94, 6.71, 22.86], [2.82, 5.31, 23.99], [2.82, 0.88, 24.14], [4.7, 2.66, 0.97], [4.7, 7.25, 1.17], [4.7, 2.05, 22.77], [4.7, 6.71, 22.86], [6.58, 5.31, 23.99], [6.58, 0.88, 24.14], [8.46, 2.66, 0.97], [8.46, 7.25, 1.17], [8.46, 2.05, 22.77], [8.46, 6.71, 22.86], [10.34, 5.31, 23.99], [10.34, 0.88, 24.14], [2.82, 1.86, 2.0], [0.94, 8.06, 3.25], [2.82, 4.96, 4.35], [0.95, 1.89, 5.35], [2.82, 8.04, 6.56], [0.93, 5.0, 7.6], [2.82, 1.91, 8.58], [0.92, 8.1, 9.91], [2.82, 4.96, 10.86], [0.6, 1.22, 11.84], [2.82, 4.21, 13.12], [0.93, 7.27, 14.13], [2.82, 1.12, 15.23], [0.95, 4.22, 16.42], [2.82, 7.3, 17.43], [0.95, 1.17, 18.57], [2.82, 4.23, 19.67], [0.94, 7.32, 20.69], [2.82, 1.17, 21.91], [6.58, 1.85, 2.0], [4.69, 8.06, 3.25], [6.58, 4.95, 4.34], [4.69, 1.89, 5.35], [6.58, 8.02, 6.52], [4.71, 5.0, 7.6], [6.6, 1.89, 8.54], [4.72, 8.1, 9.91], [6.58, 4.84, 10.87], [5.03, 1.23, 11.84], [6.58, 4.23, 13.24], [4.7, 7.27, 14.13], [6.6, 1.13, 15.34], [4.69, 4.22, 16.42], [6.58, 7.3, 17.44], [4.68, 1.17, 18.57], [6.57, 4.23, 19.68], [4.7, 7.32, 20.69], [6.58, 1.17, 21.91], [10.34, 1.85, 2.0], [8.46, 8.06, 3.24], [10.34, 4.95, 4.34], [8.46, 1.88, 5.32], [10.34, 8.02, 6.52], [8.46, 4.97, 7.59], [10.31, 1.89, 8.54], [8.46, 8.04, 9.85], [10.33, 4.84, 10.87], [8.46, 1.42, 11.88], [10.33, 4.23, 13.24], [8.46, 7.33, 14.09], [10.31, 1.13, 15.34], [8.46, 4.25, 16.44], [10.34, 7.3, 17.44], [8.46, 1.17, 18.61], [10.34, 4.23, 19.68], [8.46, 7.31, 20.69], [10.34, 1.17, 21.91], [2.82, 8.73, 2.09], [2.82, 4.18, 2.21], [0.94, 1.14, 3.19], [0.94, 5.72, 3.27], [2.82, 2.64, 4.25], [2.82, 7.27, 4.37], [0.95, 8.79, 5.43], [0.94, 4.2, 5.42], [2.82, 1.14, 6.46], [2.82, 5.73, 6.52], [0.94, 2.69, 7.52], [0.94, 7.28, 7.65], [2.82, 8.82, 8.7], [2.82, 4.18, 8.7], [0.95, 1.18, 9.59], [0.94, 5.65, 9.77], [2.82, 7.18, 10.73], [0.9, 3.76, 11.9], [0.86, 8.18, 12.14], [2.82, 6.48, 13.08], [0.86, 0.38, 14.22], [0.96, 4.95, 14.26], [2.82, 8.03, 15.26], [2.82, 3.46, 15.3], [0.94, 6.53, 16.35], [0.95, 1.92, 16.39], [2.82, 0.4, 17.43], [2.82, 5.0, 17.49], [0.94, 8.08, 18.51], [0.94, 3.47, 18.58], [2.82, 6.54, 19.6], [2.82, 1.94, 19.67], [0.94, 0.42, 20.72], [0.94, 5.02, 20.74], [2.82, 8.09, 21.72], [2.82, 3.56, 21.84], [6.57, 8.72, 2.09], [6.58, 4.18, 2.2], [4.7, 1.14, 3.19], [4.7, 5.72, 3.27], [6.57, 2.63, 4.24], [6.58, 7.26, 4.35], [4.69, 8.79, 5.43], [4.7, 4.2, 5.42], [6.58, 1.11, 6.4], [6.58, 5.73, 6.5], [4.7, 2.69, 7.52], [4.7, 7.28, 7.65], [6.57, 8.8, 8.65], [6.58, 4.18, 8.65], [4.69, 1.18, 9.59], [4.7, 5.65, 9.77], [6.59, 7.12, 10.7], [6.62, 2.49, 10.72], [4.73, 3.76, 11.9], [4.78, 8.18, 12.14], [6.59, 6.48, 13.05], [6.64, 1.94, 13.26], [4.78, 0.38, 14.21], [4.68, 4.95, 14.26], [6.58, 8.04, 15.28], [6.58, 3.46, 15.36], [4.7, 6.53, 16.35], [4.68, 1.91, 16.39], [6.58, 0.4, 17.5], [6.56, 5.0, 17.5], [4.69, 8.07, 18.51], [4.7, 3.47, 18.58], [6.58, 6.53, 19.61], [6.57, 1.94, 19.68], [4.7, 0.42, 20.72], [4.7, 5.02, 20.74], [6.58, 8.09, 21.72], [6.58, 3.56, 21.84], [10.34, 8.72, 2.09], [10.34, 4.18, 2.2], [8.46, 1.13, 3.17], [8.46, 5.72, 3.26], [10.34, 2.63, 4.24], [10.34, 7.26, 4.35], [8.46, 8.78, 5.42], [8.46, 4.19, 5.4], [10.34, 1.11, 6.4], [10.34, 5.73, 6.5], [8.46, 2.68, 7.48], [8.46, 7.26, 7.62], [10.34, 8.8, 8.65], [10.34, 4.18, 8.64], [8.46, 1.1, 9.56], [8.46, 5.62, 9.76], [10.32, 7.12, 10.7], [10.29, 2.5, 10.72], [8.46, 3.82, 11.96], [8.46, 8.26, 12.09], [10.32, 6.48, 13.05], [10.28, 1.95, 13.26], [8.46, 0.44, 14.18], [8.46, 5.0, 14.3], [10.33, 8.04, 15.28], [10.33, 3.46, 15.36], [8.46, 6.55, 16.34], [8.46, 1.94, 16.44], [10.34, 0.4, 17.5], [10.35, 5.0, 17.5], [8.46, 8.07, 18.52], [8.46, 3.47, 18.6], [10.34, 6.53, 19.61], [10.34, 1.94, 19.68], [8.46, 0.42, 20.74], [8.46, 5.02, 20.74], [10.34, 8.09, 21.72], [10.34, 3.56, 21.84], [2.82, 1.76, 12.76]], "top_of_the_easiest_route_A": [[0.94, 4.94, 1.14], [0.94, 4.34, 22.95], [2.82, 7.7, 24.0], [4.7, 4.94, 1.14], [4.7, 4.34, 22.95], [6.58, 7.7, 24.0], [8.46, 4.94, 1.14], [8.46, 4.34, 22.95], [10.34, 7.7, 24.0], [0.94, 2.66, 0.97], [0.94, 7.25, 1.17], [0.94, 2.05, 22.77], [0.94, 6.71, 22.86], [2.82, 5.31, 23.99], [2.82, 0.88, 24.14], [4.7, 2.66, 0.97], [4.7, 7.25, 1.17], [4.7, 2.05, 22.77], [4.7, 6.71, 22.86], [6.58, 5.31, 23.99], [6.58, 0.88, 24.14], [8.46, 2.66, 0.97], [8.46, 7.25, 1.17], [8.46, 2.05, 22.77], [8.46, 6.71, 22.86], [10.34, 5.31, 23.99], [10.34, 0.88, 24.14], [2.82, 1.85, 2.0], [0.93, 8.05, 3.24], [2.81, 4.94, 4.35], [0.92, 1.88, 5.34], [2.81, 8.03, 6.51], [0.92, 4.99, 7.59], [2.78, 1.94, 8.52], [0.92, 8.11, 9.87], [2.77, 5.06, 10.84], [0.93, 1.3, 11.86], [2.74, 4.24, 13.21], [0.94, 7.31, 14.12], [2.86, 1.16, 15.26], [0.95, 4.25, 16.43], [2.83, 7.32, 17.43], [0.96, 1.19, 18.59], [2.83, 4.24, 19.68], [0.95, 7.32, 20.69], [2.82, 1.17, 21.91], [6.58, 1.85, 2.0], [4.69, 8.06, 3.24], [6.57, 4.94, 4.34], [4.69, 1.9, 5.34], [6.58, 8.01, 6.51], [4.7, 5.04, 7.6], [6.52, 1.84, 8.65], [4.67, 8.28, 9.91], [6.61, 4.91, 10.84], [4.93, 1.28, 12.0], [6.61, 4.31, 13.27], [4.7, 7.31, 14.13], [6.63, 1.16, 15.35], [4.7, 4.24, 16.44], [6.59, 7.32, 17.43], [4.7, 1.18, 18.59], [6.58, 4.24, 19.68], [4.7, 7.32, 20.69], [6.58, 1.17, 21.91], [10.33, 1.85, 2.0], [8.45, 8.06, 3.24], [10.32, 4.94, 4.34], [8.43, 1.88, 5.37], [10.33, 8.02, 6.52], [8.44, 4.93, 7.6], [10.29, 1.9, 8.59], [8.47, 7.99, 9.83], [10.37, 4.86, 10.87], [8.57, 1.52, 11.95], [10.33, 4.22, 13.2], [8.48, 7.37, 14.07], [10.39, 1.15, 15.33], [8.48, 4.27, 16.43], [10.35, 7.32, 17.44], [8.48, 1.18, 18.6], [10.35, 4.24, 19.68], [8.46, 7.32, 20.69], [10.34, 1.17, 21.91], [2.81, 8.72, 2.09], [2.82, 4.18, 2.21], [0.93, 1.13, 3.18], [0.93, 5.72, 3.26], [2.81, 2.63, 4.24], [2.81, 7.25, 4.34], [0.93, 8.79, 5.41], [0.92, 4.19, 5.41], [2.81, 1.13, 6.41], [2.81, 5.73, 6.51], [0.89, 2.69, 7.5], [0.92, 7.27, 7.62], [2.78, 8.81, 8.6], [2.82, 4.2, 8.7], [0.93, 1.18, 9.57], [0.93, 5.69, 9.73], [2.82, 7.25, 10.71], [0.97, 3.74, 11.92], [0.94, 8.23, 12.12], [2.82, 6.52, 13.06], [0.98, 0.44, 14.17], [0.91, 5.0, 14.28], [2.83, 8.07, 15.27], [2.82, 3.47, 15.33], [0.95, 6.56, 16.34], [0.98, 1.94, 16.41], [2.83, 0.42, 17.46], [2.82, 5.02, 17.5], [0.95, 8.09, 18.52], [0.95, 3.48, 18.58], [2.82, 6.55, 19.6], [2.83, 1.95, 19.68], [0.95, 0.42, 20.73], [0.95, 5.03, 20.74], [2.83, 8.1, 21.72], [2.82, 3.57, 21.84], [6.57, 8.72, 2.09], [6.58, 4.18, 2.2], [4.7, 1.13, 3.18], [4.69, 5.72, 3.27], [6.57, 2.63, 4.24], [6.57, 7.25, 4.34], [4.7, 8.79, 5.41], [4.69, 4.2, 5.44], [6.55, 1.11, 6.45], [6.58, 5.72, 6.5], [4.69, 2.71, 7.53], [4.69, 7.33, 7.63], [6.6, 8.77, 8.64], [6.55, 4.16, 8.66], [3.52, 1.22, 10.39], [4.68, 5.78, 9.72], [6.57, 7.2, 10.7], [6.74, 2.43, 10.78], [2.82, 1.88, 13.09], [4.8, 8.24, 12.15], [6.6, 6.56, 13.06], [6.7, 1.98, 13.29], [4.76, 0.46, 14.2], [4.67, 5.02, 14.32], [6.6, 8.07, 15.27], [6.6, 3.49, 15.37], [4.71, 6.56, 16.36], [4.72, 1.94, 16.41], [6.6, 0.42, 17.5], [6.59, 5.01, 17.5], [4.71, 8.09, 18.52], [4.7, 3.48, 18.59], [6.58, 6.54, 19.61], [6.58, 1.95, 19.68], [4.7, 0.42, 20.73], [4.7, 5.03, 20.74], [6.58, 8.1, 21.72], [6.58, 3.57, 21.84], [10.33, 8.72, 2.09], [10.33, 4.18, 2.2], [8.45, 1.13, 3.2], [8.45, 5.72, 3.26], [10.31, 2.62, 4.25], [10.33, 7.25, 4.35], [8.45, 8.78, 5.41], [8.44, 4.18, 5.42], [10.32, 1.11, 6.43], [10.31, 5.72, 6.5], [8.38, 2.63, 7.55], [8.45, 7.23, 7.6], [10.33, 8.78, 8.65], [10.33, 4.18, 8.66], [8.47, 1.06, 9.65], [8.48, 5.62, 9.76], [10.34, 7.14, 10.71], [10.38, 2.5, 10.78], [8.44, 3.93, 11.9], [8.49, 8.35, 12.06], [10.34, 6.5, 13.05], [10.45, 1.92, 13.25], [8.51, 0.49, 14.18], [8.48, 5.04, 14.29], [10.35, 8.07, 15.28], [10.35, 3.48, 15.34], [8.47, 6.58, 16.33], [8.5, 1.96, 16.43], [10.36, 0.42, 17.5], [10.35, 5.02, 17.5], [8.47, 8.09, 18.52], [8.47, 3.48, 18.59], [10.34, 6.55, 19.61], [10.35, 1.95, 19.68], [8.46, 0.42, 20.73], [8.46, 5.03, 20.74], [10.34, 8.1, 21.72], [10.34, 3.57, 21.84], [4.64, 3.74, 11.81]]}, "run_times": ["search for forms and paths on the learned potential PET-MAD, 2 runs (95 to 197 atoms): 30 to 13,630 s each on 16 vCPUs (AMD EPYC, AMD EPYC 9755).", "r²SCAN relaxations of forms, paths and saddles in the DFT code, 23 runs (95 to 197 atoms): 15 to 201 s each on one H100.", "force constants on the learned potential PET-MAD, from which DFT's optimiser starts, 17 runs (95 to 197 atoms): 63 to 739 s each on 8 vCPUs (AMD EPYC, AMD EPYC 9755, Intel Xeon).", "search for forms and paths on the learned potential PET-MAD, 20 runs (95 to 197 atoms): 2 to 1,933 s each on 8 vCPUs (AMD EPYC, AMD EPYC 9755, Intel Xeon).", "r²SCAN single point, with a search for lower electronic states, in the DFT code, 17 runs (197 to 198 atoms): 42 to 68 s each on one H100.", "PBEsol stresses of the perfect crystal, for its lattice, in the DFT code (3 atoms): 6 s on 16 vCPUs (AMD EPYC).", "PBEsol single point, with a search for lower electronic states, in the DFT code, 6 runs (197 atoms): 23 to 27 s each on one H100.", "RPBE stresses of the perfect crystal, for its lattice, in the DFT code (3 atoms): 6 s on 16 vCPUs (AMD EPYC).", "RPBE single point, with a search for lower electronic states, in the DFT code, 6 runs (197 atoms): 26 to 35 s each on one H100.", "PBEsol single point, with a search for lower electronic states, in the DFT code (198 atoms): 27 s on one H200.", "RPBE single point, with a search for lower electronic states, in the DFT code (198 atoms): 28 s on one H200.", "r²SCAN relaxations of forms, paths and saddles in the DFT code, 4 runs (95 atoms): 140 to 705 s each on 8 vCPUs (AMD EPYC, AMD EPYC 9755).", "r²SCAN single point, with a search for lower electronic states, in the DFT code, 7 runs (95 to 96 atoms): 340 to 838 s each on 8 vCPUs (AMD EPYC, AMD EPYC 9755).", "PBEsol single point, with a search for lower electronic states, in the DFT code, 4 runs (95 to 96 atoms): 149 to 341 s each on 8 vCPUs (AMD EPYC, AMD EPYC 9755).", "RPBE single point, with a search for lower electronic states, in the DFT code, 4 runs (95 to 96 atoms): 137 to 286 s each on 8 vCPUs (AMD EPYC, AMD EPYC 9755)."]}